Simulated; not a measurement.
{"material": "amorphous Ti₀.₆Si₀.₄O₂ on GaN", "family": "amorphous insulators on GaN and silicon carbide", "design": {"channel": "GaN", "host": "Ti", "guest": "Si", "share": 0.4, "nitrogen": 0}, "what": "one periodic stack of amorphous Ti₀.₆Si₀.₄O₂ and GaN(0001), with two interfaces", "formula": "Ga120Ti23H18N120O85Si15", "method": "Quenched from the melt with the learned potential PET-MAD, and partly relaxed in r²SCAN with the channel's inner planes held. The barriers use this stack's line-up, HSE06 edges for the channel, and dielectric-dependent PBE0 edges for the vibrating glass. The channel is two mirrored halves, whose backs are capped with hydrogen and face each other across a gap.", "check_against_measurements": {"summary": "Barriers for holes were compared with 18 photoemission values from three groups, mostly of simple oxides on GaN. A change of insulator within one group's values was 0.63 eV off, against 1.03 eV for predicting no change, but among the metal oxides alone it was hardly better than predicting no change. Barriers for electrons failed the same check (1.6 eV off, no better than no change), and oxynitrides, the interface's own dipole and the other properties are unchecked.", "properties": {"barrier for holes": {"bar": "missed, with an error in a change of 0.63 eV, where 0.5 was allowed and predicting no change gives 1.03", "least_change_taken_as_resolved": "0.65 eV"}}, "failed": {"barrier for electrons": "an error in a change of 1.63 eV, against a bar of 0.50 and 1.60 for predicting no change"}}, "known_limit": "Against 12 measured cases on GaN and SiC, ten of this method's conduction edges were within about 0.8 eV, as often high as low. MgO's was about 3 eV too low, and that of an oxide of Al and Ti 1.5 eV too high. So a change in the barrier for electrons between insulators was no better than predicting none.", "caveats": ["By our own rule, a cell is partly crystallised if its cations' strongest Bragg peak is over half a perfect crystal's. Glassy ones have 0.15 to 0.4 of it, and some lie between.", "The hybrid's gaps of these glasses can miss those of real films by about 2 eV either way. Silica's is 9.9 eV against a measured 8.9 (Afanas'ev and Stesmans, 2000), and MgO's barriers on GaN are 2.3 eV for holes and 0.1 for electrons, against a measured 1.2 and 2.8 (Supardan and colleagues, 2019)."], "against_photoemission": "This very pair wasn't compared. In the check's TiO₂ on GaN, the insulator's conduction edge over the channel's valence edge is 0.53 eV above one group's measured value, and the barrier for holes is 0.34 eV above one group's measured value. This design may miss by another amount.", "quench_ps": 14.1, "partly_crystallised": false, "strongest_bragg_peak_of_the_cations": 0.296, "barriers_ev": {"electrons": 1.39, "holes": 1.574}, "r2scan_gap_at_one_k_point_ev": 2.358, "largest_force_left_ev_angstrom": 0.072, "structure_from_learned_potential": {"lattice_angstrom": [[9.567, 5.524, 0.0], [-9.567, 5.524, 0.0], [0.0, 0.0, 48.865]], "sites_fractional": [["Ga", 0.9985, 0.4944, 0.5735], ["Ga", 0.1641, 0.8299, 0.5755], ["Ga", 0.999, 0.9997, 0.5753], ["Ga", 0.1647, 0.3377, 0.5724], ["Ga", 0.3318, 0.6621, 0.5711], ["Ga", 0.3401, 0.1791, 0.5784], ["Ga", 0.5038, 0.505, 0.5725], ["Ga", 0.6683, 0.8338, 0.5728], ["Ga", 0.5028, 0.9979, 0.5744], ["Ga", 0.6638, 0.333, 0.5735], ["Ga", 0.8375, 0.6666, 0.5753], ["Ga", 0.831, 0.1676, 0.5725], ["N", 0.1642, 0.6641, 0.5608], ["N", 0.3335, 0.0038, 0.5649], ["N", 0.1696, 0.1692, 0.5634], ["N", 0.336, 0.4984, 0.5592], ["N", 0.5019, 0.8329, 0.5594], ["N", 0.5002, 0.3358, 0.5607], ["N", 0.6736, 0.6704, 0.5608], ["N", 0.8333, 0.0012, 0.5611], ["N", 0.6623, 0.1659, 0.5603], ["N", 0.8318, 0.4991, 0.561], ["N", 0.0012, 0.8339, 0.5613], ["N", 0.9962, 0.3309, 0.559], ["Ga", 0.1658, 0.6663, 0.521], ["Ga", 0.3333, 0.0009, 0.5226], ["Ga", 0.1676, 0.1668, 0.5221], ["Ga", 0.3339, 0.4997, 0.5201], ["Ga", 0.5008, 0.8339, 0.5203], ["Ga", 0.4997, 0.3331, 0.5211], ["Ga", 0.6682, 0.6672, 0.5209], ["Ga", 0.8336, 0.0003, 0.5211], ["Ga", 0.666, 0.1665, 0.5208], ["Ga", 0.8329, 0.5001, 0.5212], ["Ga", 0.9998, 0.833, 0.5216], ["Ga", 0.9994, 0.3334, 0.5201], ["N", 0.0, 0.5, 0.5079], ["N", 0.1667, 0.8333, 0.5079], ["N", 0.0, 0.0, 0.5079], ["N", 0.1667, 0.3333, 0.5079], ["N", 0.3333, 0.6667, 0.5079], ["N", 0.3333, 0.1667, 0.5079], ["N", 0.5, 0.5, 0.5079], ["N", 0.6667, 0.8333, 0.5079], ["N", 0.5, 0.0, 0.5079], ["N", 0.6667, 0.3333, 0.5079], ["N", 0.8333, 0.6667, 0.5079], ["N", 0.8333, 0.1667, 0.5079], ["Ga", 0.0, 0.5, 0.4679], ["Ga", 0.1667, 0.8333, 0.4679], ["Ga", 0.0, 0.0, 0.4679], ["Ga", 0.1667, 0.3333, 0.4679], ["Ga", 0.3333, 0.6667, 0.4679], ["Ga", 0.3333, 0.1667, 0.4679], ["Ga", 0.5, 0.5, 0.4679], ["Ga", 0.6667, 0.8333, 0.4679], ["Ga", 0.5, 0.0, 0.4679], ["Ga", 0.6667, 0.3333, 0.4679], ["Ga", 0.8333, 0.6667, 0.4679], ["Ga", 0.8333, 0.1667, 0.4679], ["N", 0.1667, 0.6667, 0.4548], ["N", 0.3333, 1.0, 0.4548], ["N", 0.1667, 0.1667, 0.4548], ["N", 0.3333, 0.5, 0.4548], ["N", 0.5, 0.8333, 0.4548], ["N", 0.5, 0.3333, 0.4548], ["N", 0.6667, 0.6667, 0.4548], ["N", 0.8333, 1.0, 0.4548], ["N", 0.6667, 0.1667, 0.4548], ["N", 0.8333, 0.5, 0.4548], ["N", 0.0, 0.8333, 0.4548], ["N", 1.0, 0.3333, 0.4548], ["Ga", 0.1667, 0.6667, 0.4147], ["Ga", 0.3333, 1.0, 0.4147], ["Ga", 0.1667, 0.1667, 0.4147], ["Ga", 0.3333, 0.5, 0.4147], ["Ga", 0.5, 0.8333, 0.4147], ["Ga", 0.5, 0.3333, 0.4147], ["Ga", 0.6667, 0.6667, 0.4147], ["Ga", 0.8333, 1.0, 0.4147], ["Ga", 0.6667, 0.1667, 0.4147], ["Ga", 0.8333, 0.5, 0.4147], ["Ga", 0.0, 0.8333, 0.4147], ["Ga", 1.0, 0.3333, 0.4147], ["N", 0.0, 0.5, 0.4016], ["N", 0.1667, 0.8333, 0.4016], ["N", 0.0, 0.0, 0.4016], ["N", 0.1667, 0.3333, 0.4016], ["N", 0.3333, 0.6667, 0.4016], ["N", 0.3333, 0.1667, 0.4016], ["N", 0.5, 0.5, 0.4016], ["N", 0.6667, 0.8333, 0.4016], ["N", 0.5, 0.0, 0.4016], ["N", 0.6667, 0.3333, 0.4016], ["N", 0.8333, 0.6667, 0.4016], ["N", 0.8333, 0.1667, 0.4016], ["Ga", 0.0, 0.5, 0.3616], ["Ga", 0.1667, 0.8333, 0.3616], ["Ga", 0.0, 0.0, 0.3616], ["Ga", 0.1667, 0.3333, 0.3616], ["Ga", 0.3333, 0.6667, 0.3616], ["Ga", 0.3333, 0.1667, 0.3616], ["Ga", 0.5, 0.5, 0.3616], ["Ga", 0.6667, 0.8333, 0.3616], ["Ga", 0.5, 0.0, 0.3616], ["Ga", 0.6667, 0.3333, 0.3616], ["Ga", 0.8333, 0.6667, 0.3616], ["Ga", 0.8333, 0.1667, 0.3616], ["N", 0.1667, 0.6667, 0.3485], ["N", 0.3333, 1.0, 0.3485], ["N", 0.1667, 0.1667, 0.3485], ["N", 0.3333, 0.5, 0.3485], ["N", 0.5, 0.8333, 0.3485], ["N", 0.5, 0.3333, 0.3485], ["N", 0.6667, 0.6667, 0.3485], ["N", 0.8333, 1.0, 0.3485], ["N", 0.6667, 0.1667, 0.3485], ["N", 0.8333, 0.5, 0.3485], ["N", 0.0, 0.8333, 0.3485], ["N", 1.0, 0.3333, 0.3485], ["H", 0.3333, 1.0, 0.3276], ["H", 0.1667, 0.1667, 0.3276], ["H", 0.3333, 0.5, 0.3276], ["H", 0.5, 0.8333, 0.3276], ["H", 0.6667, 0.6667, 0.3276], ["H", 0.6667, 0.1667, 0.3276], ["H", 0.8333, 0.5, 0.3276], ["H", 0.0, 0.8333, 0.3276], ["H", 1.0, 0.3333, 0.3276], ["Ga", 0.0001, 0.5019, 0.0026], ["Ga", 0.1641, 0.8319, 0.9978], ["Ga", 0.9947, 0.0005, 0.0016], ["Ga", 0.1677, 0.3313, 0.0031], ["Ga", 0.3308, 0.6635, 0.0031], ["Ga", 0.329, 0.1646, 0.9991], ["Ga", 0.4998, 0.4996, 0.9996], ["Ga", 0.6609, 0.8314, 0.0006], ["Ga", 0.5003, 0.0003, 0.9979], ["Ga", 0.669, 0.3414, 0.9967], ["Ga", 0.834, 0.6708, 0.0017], ["Ga", 0.8332, 0.1687, 0.0009], ["N", 0.1671, 0.6695, 0.0139], ["N", 0.3326, 0.9989, 0.0112], ["N", 0.1648, 0.1643, 0.0148], ["N", 0.3343, 0.4975, 0.0148], ["N", 0.4961, 0.8343, 0.0137], ["N", 0.4982, 0.3319, 0.0116], ["N", 0.6639, 0.6668, 0.0138], ["N", 0.8258, 0.9973, 0.0135], ["N", 0.6649, 0.1714, 0.0113], ["N", 0.8339, 0.5022, 0.0135], ["N", 0.0026, 0.8375, 0.0132], ["N", 0.0007, 0.3342, 0.0142], ["Ga", 0.167, 0.668, 0.0535], ["Ga", 0.3332, 0.9994, 0.0519], ["Ga", 0.1671, 0.1662, 0.0539], ["Ga", 0.3342, 0.4996, 0.054], ["Ga", 0.5, 0.8344, 0.0533], ["Ga", 0.5, 0.3331, 0.0521], ["Ga", 0.6659, 0.6666, 0.0533], ["Ga", 0.8322, 0.9993, 0.0533], ["Ga", 0.6657, 0.1677, 0.052], ["Ga", 0.8324, 0.4995, 0.0532], ["Ga", 0.0012, 0.8341, 0.053], ["Ga", 0.0001, 0.3332, 0.0538], ["N", 0.0, 0.5, 0.0662], ["N", 0.1667, 0.8333, 0.0662], ["N", 0.0, 0.0, 0.0662], ["N", 0.1667, 0.3333, 0.0662], ["N", 0.3333, 0.6667, 0.0662], ["N", 0.3333, 0.1667, 0.0662], ["N", 0.5, 0.5, 0.0662], ["N", 0.6667, 0.8333, 0.0662], ["N", 0.5, 0.0, 0.0662], ["N", 0.6667, 0.3333, 0.0662], ["N", 0.8333, 0.6667, 0.0662], ["N", 0.8333, 0.1667, 0.0662], ["Ga", 0.0, 0.5, 0.1063], ["Ga", 0.1667, 0.8333, 0.1063], ["Ga", 0.0, 0.0, 0.1063], ["Ga", 0.1667, 0.3333, 0.1063], ["Ga", 0.3333, 0.6667, 0.1063], ["Ga", 0.3333, 0.1667, 0.1063], ["Ga", 0.5, 0.5, 0.1063], ["Ga", 0.6667, 0.8333, 0.1063], ["Ga", 0.5, 0.0, 0.1063], ["Ga", 0.6667, 0.3333, 0.1063], ["Ga", 0.8333, 0.6667, 0.1063], ["Ga", 0.8333, 0.1667, 0.1063], ["N", 0.1667, 0.6667, 0.1194], ["N", 0.3333, 1.0, 0.1194], ["N", 0.1667, 0.1667, 0.1194], ["N", 0.3333, 0.5, 0.1194], ["N", 0.5, 0.8333, 0.1194], ["N", 0.5, 0.3333, 0.1194], ["N", 0.6667, 0.6667, 0.1194], ["N", 0.8333, 1.0, 0.1194], ["N", 0.6667, 0.1667, 0.1194], ["N", 0.8333, 0.5, 0.1194], ["N", 0.0, 0.8333, 0.1194], ["N", 1.0, 0.3333, 0.1194], ["Ga", 0.1667, 0.6667, 0.1594], ["Ga", 0.3333, 1.0, 0.1594], ["Ga", 0.1667, 0.1667, 0.1594], ["Ga", 0.3333, 0.5, 0.1594], ["Ga", 0.5, 0.8333, 0.1594], ["Ga", 0.5, 0.3333, 0.1594], ["Ga", 0.6667, 0.6667, 0.1594], ["Ga", 0.8333, 1.0, 0.1594], ["Ga", 0.6667, 0.1667, 0.1594], ["Ga", 0.8333, 0.5, 0.1594], ["Ga", 0.0, 0.8333, 0.1594], ["Ga", 1.0, 0.3333, 0.1594], ["N", 0.0, 0.5, 0.1725], ["N", 0.1667, 0.8333, 0.1725], ["N", 0.0, 0.0, 0.1725], ["N", 0.1667, 0.3333, 0.1725], ["N", 0.3333, 0.6667, 0.1725], ["N", 0.3333, 0.1667, 0.1725], ["N", 0.5, 0.5, 0.1725], ["N", 0.6667, 0.8333, 0.1725], ["N", 0.5, 0.0, 0.1725], ["N", 0.6667, 0.3333, 0.1725], ["N", 0.8333, 0.6667, 0.1725], ["N", 0.8333, 0.1667, 0.1725], ["Ga", 0.0, 0.5, 0.2126], ["Ga", 0.1667, 0.8333, 0.2126], ["Ga", 0.0, 0.0, 0.2126], ["Ga", 0.1667, 0.3333, 0.2126], ["Ga", 0.3333, 0.6667, 0.2126], ["Ga", 0.3333, 0.1667, 0.2126], ["Ga", 0.5, 0.5, 0.2126], ["Ga", 0.6667, 0.8333, 0.2126], ["Ga", 0.5, 0.0, 0.2126], ["Ga", 0.6667, 0.3333, 0.2126], ["Ga", 0.8333, 0.6667, 0.2126], ["Ga", 0.8333, 0.1667, 0.2126], ["N", 0.1667, 0.6667, 0.2257], ["N", 0.3333, 1.0, 0.2257], ["N", 0.1667, 0.1667, 0.2257], ["N", 0.3333, 0.5, 0.2257], ["N", 0.5, 0.8333, 0.2257], ["N", 0.5, 0.3333, 0.2257], ["N", 0.6667, 0.6667, 0.2257], ["N", 0.8333, 1.0, 0.2257], ["N", 0.6667, 0.1667, 0.2257], ["N", 0.8333, 0.5, 0.2257], ["N", 0.0, 0.8333, 0.2257], ["N", 1.0, 0.3333, 0.2257], ["H", 0.3333, 1.0, 0.2466], ["H", 0.1667, 0.1667, 0.2466], ["H", 0.3333, 0.5, 0.2466], ["H", 0.5, 0.8333, 0.2466], ["H", 0.6667, 0.6667, 0.2466], ["H", 0.6667, 0.1667, 0.2466], ["H", 0.8333, 0.5, 0.2466], ["H", 0.0, 0.8333, 0.2466], ["H", 1.0, 0.3333, 0.2466], ["O", 0.6479, 0.2165, 0.6539], ["O", 0.415, 0.0625, 0.6404], ["O", 0.2775, 0.8454, 0.6754], ["Ti", 0.5284, 0.0158, 0.6606], ["O", 0.0936, 0.151, 0.9219], ["O", 0.9054, 0.3073, 0.8103], ["Ti", 0.4346, 0.4268, 0.6385], ["Ti", 0.9073, 0.0159, 0.8658], ["O", 0.1551, 0.4126, 0.605], ["Ti", 0.2011, 0.5575, 0.723], ["O", 0.7014, 0.3703, 0.7027], ["O", 0.034, 0.5127, 0.965], ["Si", 0.4881, 0.6594, 0.9521], ["Si", 0.6046, 0.0814, 0.7768], ["O", 0.5165, 0.6233, 0.8748], ["O", 0.1543, 0.597, 0.649], ["O", 0.1784, 0.824, 0.9018], ["Si", 0.6808, 0.6765, 0.8845], ["Ti", 0.6621, 0.1922, 0.7124], ["Ti", 0.8917, 0.1419, 0.8021], ["O", 0.8341, 0.655, 0.6142], ["O", 0.0144, 0.7168, 0.6709], ["O", 0.3051, 0.9594, 0.7462], ["Si", 0.2063, 0.0162, 0.7337], ["O", 0.8692, 0.5408, 0.7939], ["Ti", 0.3565, 0.614, 0.8881], ["O", 0.9456, 0.1831, 0.8818], ["O", 0.6655, 0.6244, 0.9161], ["O", 0.3111, 0.4639, 0.6536], ["O", 0.0112, 0.3314, 0.9235], ["O", 0.5005, 0.3266, 0.6606], ["Ti", 0.75, 0.5615, 0.941], ["O", 0.1173, 0.9007, 0.7105], ["Si", 0.3165, 0.8765, 0.8825], ["O", 0.7496, 0.3877, 0.8448], ["O", 0.8556, 0.1811, 0.9641], ["O", 0.8177, 0.1846, 0.7053], ["O", 0.3923, 0.2506, 0.6153], ["O", 0.9705, 0.9734, 0.6113], ["O", 0.9543, 0.0765, 0.6782], ["O", 0.705, 0.0277, 0.6618], ["O", 0.078, 0.0342, 0.8612], ["O", 0.6212, 0.2018, 0.7983], ["O", 0.1452, 0.7998, 0.9607], ["O", 0.4637, 0.9293, 0.7792], ["Ti", 0.8757, 0.5272, 0.8663], ["Ti", 0.8108, 0.3128, 0.6318], ["Si", 0.3094, 0.8401, 0.7652], ["O", 0.4746, 0.4284, 0.7185], ["O", 0.032, 0.8532, 0.8189], ["O", 0.1943, 0.6036, 0.9206], ["Ti", 0.7198, 0.7055, 0.634], ["O", 0.06, 0.1855, 0.7884], ["Si", 0.144, 0.8701, 0.6794], ["O", 0.5103, 0.9892, 0.9601], ["O", 0.1781, 0.3238, 0.964], ["O", 0.189, 0.7717, 0.7887], ["O", 0.4555, 0.9525, 0.9024], ["O", 0.3273, 0.7396, 0.8714], ["O", 0.6423, 0.8073, 0.613], ["O", 0.0023, 0.0489, 0.9652], ["Si", 0.3205, 0.3268, 0.7323], ["Ti", 0.9119, 0.1323, 0.9349], ["O", 0.3131, 0.2946, 0.7654], ["O", 0.9088, 0.5972, 0.9196], ["Ti", 0.5537, 0.9273, 0.9305], ["O", 0.7745, 0.6131, 0.7001], ["O", 0.1225, 0.2115, 0.6381], ["O", 0.9494, 0.4798, 0.6108], ["O", 0.1219, 0.7755, 0.6117], ["Si", 0.4971, 0.8108, 0.6197], ["O", 0.7374, 0.0571, 0.7807], ["Ti", 0.1289, 0.3728, 0.6401], ["O", 0.5137, 0.0499, 0.6961], ["Ti", 0.0135, 0.0192, 0.6471], ["O", 0.853, 0.4802, 0.6569], ["O", 0.9369, 0.2886, 0.6579], ["O", 0.362, 0.6824, 0.6074], ["O", 0.6187, 0.1561, 0.7475], ["O", 0.5338, 0.9651, 0.6104], ["O", 0.765, 0.6091, 0.8695], ["Si", 0.0346, 0.3485, 0.8897], ["O", 0.1485, 0.9848, 0.6592], ["O", 0.4506, 0.7998, 0.6526], ["O", 0.8265, 0.1992, 0.609], ["O", 0.3076, 0.6373, 0.6936], ["O", 0.9559, 0.4302, 0.8807], ["Ti", 0.6036, 0.4691, 0.6917], ["O", 0.2756, 0.1711, 0.7194], ["Ti", 0.8902, 0.5424, 0.6917], ["Ti", 0.7772, 0.363, 0.8098], ["O", 0.7755, 0.8462, 0.8797], ["O", 0.2862, 0.155, 0.9624], ["O", 0.8555, 0.0339, 0.8323], ["O", 0.0299, 0.5336, 0.7128], ["O", 0.5117, 0.5332, 0.9617], ["O", 0.6108, 0.8101, 0.9632], ["O", 0.0165, 0.6273, 0.8425], ["Ti", 0.0075, 0.6381, 0.6332], ["O", 0.2279, 0.4037, 0.7276], ["O", 0.6862, 0.401, 0.9611], ["O", 0.1224, 0.0259, 0.7602], ["O", 0.5288, 0.5339, 0.6098], ["O", 0.4684, 0.7118, 0.9216], ["O", 0.6451, 0.3108, 0.6117], ["Ti", 0.0253, 0.6931, 0.8081], ["O", 0.3324, 0.6192, 0.9657], ["O", 0.7371, 0.0172, 0.9213], ["O", 0.8329, 0.696, 0.9651], ["O", 0.2032, 0.4351, 0.8834], ["O", 0.8398, 0.832, 0.6543], ["O", 0.2837, 0.7034, 0.7473], ["Si", 0.1879, 0.1595, 0.7814], ["Ti", 0.0943, 0.7018, 0.9296], ["Si", 0.2887, 0.7077, 0.6664], ["O", 0.2979, 0.9583, 0.8567], ["Si", 0.5136, 0.2288, 0.6353], ["O", 0.2461, 0.1262, 0.8093], ["Ti", 0.1752, 0.9959, 0.8369], ["Si", 0.8526, 0.1382, 0.6759], ["O", 0.5923, 0.576, 0.6603], ["Ti", 0.1461, 0.4739, 0.9472], ["Si", 0.1558, 0.1664, 0.9519]]}, "structure_after_r2scan": {"lattice_angstrom": [[9.567, 5.524, 0.0], [-9.567, 5.524, 0.0], [0.0, 0.0, 48.865]], "sites_fractional": [["Ga", 0.9977, 0.4939, 0.5734], ["Ga", 0.1643, 0.8279, 0.5757], ["Ga", 0.0029, 0.0026, 0.575], ["Ga", 0.165, 0.3353, 0.5725], ["Ga", 0.3315, 0.6615, 0.5711], ["Ga", 0.3394, 0.173, 0.5773], ["Ga", 0.5002, 0.4991, 0.574], ["Ga", 0.6665, 0.8299, 0.5731], ["Ga", 0.5038, 0.9952, 0.5744], ["Ga", 0.663, 0.3304, 0.5735], ["Ga", 0.8352, 0.6635, 0.5755], ["Ga", 0.8313, 0.1658, 0.573], ["N", 0.1634, 0.6626, 0.5608], ["N", 0.3337, 0.9993, 0.5643], ["N", 0.172, 0.1692, 0.5622], ["N", 0.3352, 0.4973, 0.5596], ["N", 0.5022, 0.8306, 0.5593], ["N", 0.5001, 0.3334, 0.5606], ["N", 0.6703, 0.6655, 0.5616], ["N", 0.8329, 0.9982, 0.5617], ["N", 0.6631, 0.1641, 0.5604], ["N", 0.8312, 0.4975, 0.5611], ["N", 0.0001, 0.8332, 0.5621], ["N", 0.997, 0.3303, 0.5594], ["Ga", 0.1657, 0.6662, 0.521], ["Ga", 0.3334, 0.0004, 0.5225], ["Ga", 0.1683, 0.1672, 0.5218], ["Ga", 0.334, 0.4995, 0.5204], ["Ga", 0.5009, 0.8336, 0.5203], ["Ga", 0.4997, 0.3331, 0.5211], ["Ga", 0.6674, 0.6662, 0.5214], ["Ga", 0.8334, 0.9998, 0.5213], ["Ga", 0.666, 0.1664, 0.5209], ["Ga", 0.8327, 0.4999, 0.5213], ["Ga", 0.9997, 0.8331, 0.5218], ["Ga", 0.9996, 0.3333, 0.5203], ["N", 0.0, 0.5, 0.5079], ["N", 0.1667, 0.8333, 0.5079], ["N", 0.0, 0.0, 0.5079], ["N", 0.1667, 0.3333, 0.5079], ["N", 0.3333, 0.6667, 0.5079], ["N", 0.3333, 0.1667, 0.5079], ["N", 0.5, 0.5, 0.5079], ["N", 0.6667, 0.8333, 0.5079], ["N", 0.5, 0.0, 0.5079], ["N", 0.6667, 0.3333, 0.5079], ["N", 0.8333, 0.6667, 0.5079], ["N", 0.8333, 0.1667, 0.5079], ["Ga", 0.0, 0.5, 0.4679], ["Ga", 0.1667, 0.8333, 0.4679], ["Ga", 0.0, 0.0, 0.4679], ["Ga", 0.1667, 0.3333, 0.4679], ["Ga", 0.3333, 0.6667, 0.4679], ["Ga", 0.3333, 0.1667, 0.4679], ["Ga", 0.5, 0.5, 0.4679], ["Ga", 0.6667, 0.8333, 0.4679], ["Ga", 0.5, 0.0, 0.4679], ["Ga", 0.6667, 0.3333, 0.4679], ["Ga", 0.8333, 0.6667, 0.4679], ["Ga", 0.8333, 0.1667, 0.4679], ["N", 0.1667, 0.6667, 0.4548], ["N", 0.3333, 1.0, 0.4548], ["N", 0.1667, 0.1667, 0.4548], ["N", 0.3333, 0.5, 0.4548], ["N", 0.5, 0.8333, 0.4548], ["N", 0.5, 0.3333, 0.4548], ["N", 0.6667, 0.6667, 0.4548], ["N", 0.8333, 1.0, 0.4548], ["N", 0.6667, 0.1667, 0.4548], ["N", 0.8333, 0.5, 0.4548], ["N", 0.0, 0.8333, 0.4548], ["N", 1.0, 0.3333, 0.4548], ["Ga", 0.1667, 0.6667, 0.4147], ["Ga", 0.3333, 1.0, 0.4147], ["Ga", 0.1667, 0.1667, 0.4147], ["Ga", 0.3333, 0.5, 0.4147], ["Ga", 0.5, 0.8333, 0.4147], ["Ga", 0.5, 0.3333, 0.4147], ["Ga", 0.6667, 0.6667, 0.4147], ["Ga", 0.8333, 1.0, 0.4147], ["Ga", 0.6667, 0.1667, 0.4147], ["Ga", 0.8333, 0.5, 0.4147], ["Ga", 0.0, 0.8333, 0.4147], ["Ga", 1.0, 0.3333, 0.4147], ["N", 0.0, 0.5, 0.4016], ["N", 0.1667, 0.8333, 0.4016], ["N", 0.0, 0.0, 0.4016], ["N", 0.1667, 0.3333, 0.4016], ["N", 0.3333, 0.6667, 0.4016], ["N", 0.3333, 0.1667, 0.4016], ["N", 0.5, 0.5, 0.4016], ["N", 0.6667, 0.8333, 0.4016], ["N", 0.5, 0.0, 0.4016], ["N", 0.6667, 0.3333, 0.4016], ["N", 0.8333, 0.6667, 0.4016], ["N", 0.8333, 0.1667, 0.4016], ["Ga", 0.0, 0.5, 0.3616], ["Ga", 0.1667, 0.8333, 0.3616], ["Ga", 0.0, 0.0, 0.3616], ["Ga", 0.1667, 0.3333, 0.3616], ["Ga", 0.3333, 0.6667, 0.3616], ["Ga", 0.3333, 0.1667, 0.3616], ["Ga", 0.5, 0.5, 0.3616], ["Ga", 0.6667, 0.8333, 0.3616], ["Ga", 0.5, 0.0, 0.3616], ["Ga", 0.6667, 0.3333, 0.3616], ["Ga", 0.8333, 0.6667, 0.3616], ["Ga", 0.8333, 0.1667, 0.3616], ["N", 0.1667, 0.6667, 0.3485], ["N", 0.3333, 1.0, 0.3485], ["N", 0.1667, 0.1667, 0.3485], ["N", 0.3333, 0.5, 0.3485], ["N", 0.5, 0.8333, 0.3485], ["N", 0.5, 0.3333, 0.3485], ["N", 0.6667, 0.6667, 0.3485], ["N", 0.8333, 1.0, 0.3485], ["N", 0.6667, 0.1667, 0.3485], ["N", 0.8333, 0.5, 0.3485], ["N", 0.0, 0.8333, 0.3485], ["N", 1.0, 0.3333, 0.3485], ["H", 0.3333, 1.0, 0.3276], ["H", 0.1667, 0.1667, 0.3276], ["H", 0.3333, 0.5, 0.3276], ["H", 0.5, 0.8333, 0.3276], ["H", 0.6667, 0.6667, 0.3276], ["H", 0.6667, 0.1667, 0.3276], ["H", 0.8333, 0.5, 0.3276], ["H", 0.0, 0.8333, 0.3276], ["H", 1.0, 0.3333, 0.3276], ["Ga", 0.0006, 0.5022, 0.0024], ["Ga", 0.1655, 0.8324, 0.9975], ["Ga", 0.9963, 0.0019, 0.0017], ["Ga", 0.1688, 0.3324, 0.0029], ["Ga", 0.3318, 0.6647, 0.0029], ["Ga", 0.3302, 0.1654, 0.999], ["Ga", 0.5005, 0.5005, 0.9995], ["Ga", 0.6617, 0.8325, 0.0003], ["Ga", 0.5019, 0.0017, 0.9978], ["Ga", 0.6697, 0.3422, 0.9964], ["Ga", 0.8352, 0.6714, 0.001], ["Ga", 0.8342, 0.17, 0.0011], ["N", 0.1679, 0.67, 0.0137], ["N", 0.3337, 0.9996, 0.0111], ["N", 0.1662, 0.1658, 0.0147], ["N", 0.3352, 0.4987, 0.0146], ["N", 0.4973, 0.8353, 0.0135], ["N", 0.4992, 0.333, 0.0115], ["N", 0.6659, 0.6682, 0.0134], ["N", 0.8269, 0.9983, 0.0134], ["N", 0.666, 0.1726, 0.0114], ["N", 0.8343, 0.5031, 0.0132], ["N", 0.0036, 0.8381, 0.0129], ["N", 0.0023, 0.3353, 0.0142], ["Ga", 0.167, 0.668, 0.0534], ["Ga", 0.3333, 0.9995, 0.0519], ["Ga", 0.1672, 0.1665, 0.0538], ["Ga", 0.3342, 0.4996, 0.0539], ["Ga", 0.5001, 0.8346, 0.0532], ["Ga", 0.5001, 0.3332, 0.0521], ["Ga", 0.6663, 0.6669, 0.0531], ["Ga", 0.8321, 0.9994, 0.0533], ["Ga", 0.6657, 0.1679, 0.0521], ["Ga", 0.8324, 0.4997, 0.0531], ["Ga", 0.0012, 0.8339, 0.0529], ["Ga", 0.0004, 0.3335, 0.0538], ["N", 0.0, 0.5, 0.0662], ["N", 0.1667, 0.8333, 0.0662], ["N", 0.0, 0.0, 0.0662], ["N", 0.1667, 0.3333, 0.0662], ["N", 0.3333, 0.6667, 0.0662], ["N", 0.3333, 0.1667, 0.0662], ["N", 0.5, 0.5, 0.0662], ["N", 0.6667, 0.8333, 0.0662], ["N", 0.5, 0.0, 0.0662], ["N", 0.6667, 0.3333, 0.0662], ["N", 0.8333, 0.6667, 0.0662], ["N", 0.8333, 0.1667, 0.0662], ["Ga", 0.0, 0.5, 0.1063], ["Ga", 0.1667, 0.8333, 0.1063], ["Ga", 0.0, 0.0, 0.1063], ["Ga", 0.1667, 0.3333, 0.1063], ["Ga", 0.3333, 0.6667, 0.1063], ["Ga", 0.3333, 0.1667, 0.1063], ["Ga", 0.5, 0.5, 0.1063], ["Ga", 0.6667, 0.8333, 0.1063], ["Ga", 0.5, 0.0, 0.1063], ["Ga", 0.6667, 0.3333, 0.1063], ["Ga", 0.8333, 0.6667, 0.1063], ["Ga", 0.8333, 0.1667, 0.1063], ["N", 0.1667, 0.6667, 0.1194], ["N", 0.3333, 1.0, 0.1194], ["N", 0.1667, 0.1667, 0.1194], ["N", 0.3333, 0.5, 0.1194], ["N", 0.5, 0.8333, 0.1194], ["N", 0.5, 0.3333, 0.1194], ["N", 0.6667, 0.6667, 0.1194], ["N", 0.8333, 1.0, 0.1194], ["N", 0.6667, 0.1667, 0.1194], ["N", 0.8333, 0.5, 0.1194], ["N", 0.0, 0.8333, 0.1194], ["N", 1.0, 0.3333, 0.1194], ["Ga", 0.1667, 0.6667, 0.1594], ["Ga", 0.3333, 1.0, 0.1594], ["Ga", 0.1667, 0.1667, 0.1594], ["Ga", 0.3333, 0.5, 0.1594], ["Ga", 0.5, 0.8333, 0.1594], ["Ga", 0.5, 0.3333, 0.1594], ["Ga", 0.6667, 0.6667, 0.1594], ["Ga", 0.8333, 1.0, 0.1594], ["Ga", 0.6667, 0.1667, 0.1594], ["Ga", 0.8333, 0.5, 0.1594], ["Ga", 0.0, 0.8333, 0.1594], ["Ga", 1.0, 0.3333, 0.1594], ["N", 0.0, 0.5, 0.1725], ["N", 0.1667, 0.8333, 0.1725], ["N", 0.0, 0.0, 0.1725], ["N", 0.1667, 0.3333, 0.1725], ["N", 0.3333, 0.6667, 0.1725], ["N", 0.3333, 0.1667, 0.1725], ["N", 0.5, 0.5, 0.1725], ["N", 0.6667, 0.8333, 0.1725], ["N", 0.5, 0.0, 0.1725], ["N", 0.6667, 0.3333, 0.1725], ["N", 0.8333, 0.6667, 0.1725], ["N", 0.8333, 0.1667, 0.1725], ["Ga", 0.0, 0.5, 0.2126], ["Ga", 0.1667, 0.8333, 0.2126], ["Ga", 0.0, 0.0, 0.2126], ["Ga", 0.1667, 0.3333, 0.2126], ["Ga", 0.3333, 0.6667, 0.2126], ["Ga", 0.3333, 0.1667, 0.2126], ["Ga", 0.5, 0.5, 0.2126], ["Ga", 0.6667, 0.8333, 0.2126], ["Ga", 0.5, 0.0, 0.2126], ["Ga", 0.6667, 0.3333, 0.2126], ["Ga", 0.8333, 0.6667, 0.2126], ["Ga", 0.8333, 0.1667, 0.2126], ["N", 0.1667, 0.6667, 0.2257], ["N", 0.3333, 1.0, 0.2257], ["N", 0.1667, 0.1667, 0.2257], ["N", 0.3333, 0.5, 0.2257], ["N", 0.5, 0.8333, 0.2257], ["N", 0.5, 0.3333, 0.2257], ["N", 0.6667, 0.6667, 0.2257], ["N", 0.8333, 1.0, 0.2257], ["N", 0.6667, 0.1667, 0.2257], ["N", 0.8333, 0.5, 0.2257], ["N", 0.0, 0.8333, 0.2257], ["N", 1.0, 0.3333, 0.2257], ["H", 0.3333, 1.0, 0.2466], ["H", 0.1667, 0.1667, 0.2466], ["H", 0.3333, 0.5, 0.2466], ["H", 0.5, 0.8333, 0.2466], ["H", 0.6667, 0.6667, 0.2466], ["H", 0.6667, 0.1667, 0.2466], ["H", 0.8333, 0.5, 0.2466], ["H", 0.0, 0.8333, 0.2466], ["H", 1.0, 0.3333, 0.2466], ["O", 0.6551, 0.2188, 0.6539], ["O", 0.4248, 0.0597, 0.6422], ["O", 0.2778, 0.841, 0.6777], ["Ti", 0.543, 0.0193, 0.6615], ["O", 0.0946, 0.1498, 0.9217], ["O", 0.9117, 0.303, 0.8144], ["Ti", 0.3945, 0.3892, 0.6384], ["Ti", 0.9219, 0.0192, 0.866], ["O", 0.1544, 0.3942, 0.607], ["Ti", 0.2106, 0.5588, 0.7244], ["O", 0.7074, 0.3676, 0.7018], ["O", 0.0317, 0.5102, 0.9649], ["Si", 0.4888, 0.6594, 0.952], ["Si", 0.6144, 0.0864, 0.7784], ["O", 0.5342, 0.6329, 0.8734], ["O", 0.1583, 0.5968, 0.6505], ["O", 0.1816, 0.822, 0.9007], ["Si", 0.6957, 0.6846, 0.8847], ["Ti", 0.6734, 0.1949, 0.7139], ["Ti", 0.8995, 0.1412, 0.8037], ["O", 0.8351, 0.6541, 0.6145], ["O", 0.0152, 0.7179, 0.6709], ["O", 0.306, 0.9543, 0.7465], ["Si", 0.2114, 0.0166, 0.7343], ["O", 0.8788, 0.5367, 0.796], ["Ti", 0.3734, 0.617, 0.8871], ["O", 0.9638, 0.1928, 0.8787], ["O", 0.6711, 0.6225, 0.9157], ["O", 0.3331, 0.5012, 0.6528], ["O", 0.0157, 0.3311, 0.9228], ["O", 0.502, 0.3293, 0.659], ["Ti", 0.756, 0.5577, 0.94], ["O", 0.1191, 0.9045, 0.7108], ["Si", 0.3221, 0.8733, 0.882], ["O", 0.7618, 0.3932, 0.8482], ["O", 0.8572, 0.1839, 0.9643], ["O", 0.83, 0.1896, 0.7055], ["O", 0.386, 0.2266, 0.6143], ["O", 0.0137, 0.0321, 0.6114], ["O", 0.9735, 0.089, 0.6779], ["O", 0.7201, 0.033, 0.6615], ["O", 0.091, 0.034, 0.8616], ["O", 0.6308, 0.2036, 0.8008], ["O", 0.1513, 0.8021, 0.9604], ["O", 0.4717, 0.935, 0.7799], ["Ti", 0.8923, 0.5382, 0.8685], ["Ti", 0.8166, 0.3149, 0.6318], ["Si", 0.3171, 0.8408, 0.7662], ["O", 0.4818, 0.4311, 0.7186], ["O", 0.038, 0.8549, 0.8184], ["O", 0.1937, 0.6064, 0.921], ["Ti", 0.7273, 0.7106, 0.6361], ["O", 0.0684, 0.1893, 0.7894], ["Si", 0.1463, 0.8687, 0.6802], ["O", 0.5164, 0.9935, 0.9601], ["O", 0.1783, 0.3238, 0.9637], ["O", 0.1981, 0.7724, 0.79], ["O", 0.4587, 0.9495, 0.9026], ["O", 0.3343, 0.7376, 0.8711], ["O", 0.6363, 0.7942, 0.6133], ["O", 0.0041, 0.05, 0.9652], ["Si", 0.329, 0.3284, 0.7327], ["Ti", 0.9148, 0.1341, 0.9356], ["O", 0.321, 0.2976, 0.7658], ["O", 0.9117, 0.5927, 0.9175], ["Ti", 0.5589, 0.9299, 0.9306], ["O", 0.7883, 0.6117, 0.7033], ["O", 0.1892, 0.2523, 0.6455], ["O", 0.9555, 0.4825, 0.611], ["O", 0.1228, 0.7766, 0.6121], ["Si", 0.4947, 0.8059, 0.62], ["O", 0.7469, 0.0608, 0.7818], ["Ti", 0.1481, 0.4006, 0.6425], ["O", 0.5297, 0.0486, 0.6973], ["Ti", 0.0456, 0.0458, 0.6474], ["O", 0.859, 0.4806, 0.6574], ["O", 0.95, 0.2925, 0.6573], ["O", 0.3565, 0.6823, 0.6075], ["O", 0.6304, 0.1636, 0.7493], ["O", 0.5386, 0.9616, 0.61], ["O", 0.783, 0.6236, 0.869], ["Si", 0.05, 0.3531, 0.8893], ["O", 0.1604, 0.9849, 0.6589], ["O", 0.4532, 0.8023, 0.6529], ["O", 0.8271, 0.1981, 0.6092], ["O", 0.3174, 0.6405, 0.6952], ["O", 0.9802, 0.4421, 0.88], ["Ti", 0.6144, 0.4775, 0.692], ["O", 0.2855, 0.1723, 0.7201], ["Ti", 0.8969, 0.5385, 0.6928], ["Ti", 0.7865, 0.3633, 0.8133], ["O", 0.7905, 0.8555, 0.8825], ["O", 0.288, 0.1557, 0.9622], ["O", 0.8631, 0.0226, 0.8322], ["O", 0.0397, 0.5338, 0.7133], ["O", 0.5114, 0.5332, 0.9617], ["O", 0.6122, 0.8109, 0.9628], ["O", 0.0325, 0.6398, 0.8443], ["Ti", 0.0026, 0.6415, 0.6333], ["O", 0.2328, 0.4017, 0.7278], ["O", 0.6877, 0.3985, 0.9605], ["O", 0.1292, 0.0295, 0.7606], ["O", 0.5058, 0.5046, 0.6115], ["O", 0.4716, 0.7092, 0.9211], ["O", 0.6485, 0.3102, 0.6116], ["Ti", 0.0331, 0.6931, 0.8094], ["O", 0.3337, 0.6219, 0.9654], ["O", 0.7422, 0.0242, 0.9208], ["O", 0.8398, 0.6924, 0.964], ["O", 0.2211, 0.4369, 0.8852], ["O", 0.8634, 0.853, 0.6506], ["O", 0.2932, 0.7032, 0.7489], ["Si", 0.1957, 0.1626, 0.7819], ["Ti", 0.0971, 0.7044, 0.9291], ["Si", 0.2943, 0.7081, 0.6679], ["O", 0.3075, 0.9566, 0.856], ["Si", 0.517, 0.2262, 0.6351], ["O", 0.2552, 0.1281, 0.8095], ["Ti", 0.1841, 0.9947, 0.8365], ["Si", 0.8661, 0.1449, 0.676], ["O", 0.6178, 0.5923, 0.6637], ["Ti", 0.1463, 0.4755, 0.9469], ["Si", 0.1578, 0.1672, 0.9518]]}, "definitions": "The barrier for holes is the channel's valence edge less the insulator's, and that for electrons is the insulator's conduction edge less the channel's. By our own rule, the glass's valence edge passes over one filled level for every 20 anions, which in oxides usually puts it 0.2 to 0.7 eV under the highest, and with nitrogen can put it further. Its conduction edge passes over up to as many empty levels that are spread over fewer than ten atoms.", "run_times": ["r²SCAN and HSE06 on the channel's crystal (4 atoms): 11 s on 16 vCPUs (Intel Xeon).", "melt, quench and vibrations of the glass with PET-MAD, 6 runs (105 atoms): 3,016 to 3,149 s each on 4 vCPUs (AMD EPYC).", "r²SCAN relaxation of the glass in the DFT code, 6 runs (105 atoms): 225 to 812 s each on 16 vCPUs (AMD EPYC, Intel Xeon).", "levels of the glass in the DFT code, once with HSE06 and twice with dielectric-dependent PBE0, 6 runs (105 atoms): 251 to 456 s each on 16 vCPUs (AMD EPYC, Intel Xeon).", "melt and quench of the insulator on the channel with PET-MAD, 10 runs (291 atoms): 1,363 to 3,841 s each on 16 vCPUs (AMD EPYC).", "r²SCAN relaxation of the stack in the DFT code, 10 runs (381 atoms): 324 to 1,009 s each on 16 vCPUs (AMD EPYC, Intel Xeon)."]}